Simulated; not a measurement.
{"formula": "LaTaON2", "space_group": "Fmmm", "property": "effective masses", "method": {"name": "r²SCAN without spin–orbit coupling or phonons, as the bare bands' conductivity masses, averaged over each edge's carriers at 300 K", "program": "The DFT code and BoltzTraP2 26.3.1", "known_error": "In our tests against HSE06 with spin–orbit coupling, r²SCAN's mean masses were 8% off for the electrons of 12 semiconductors and 13% off for the holes of nine, which were mostly too light."}, "notes": ["A carrier's mass is the harmonic mean over directions.", "The distance to the next band is the least at one k-point, among the states within 0.1 eV of the edge.", "Spin–orbit coupling on its heavy atoms can change the masses markedly.", "Coordinates of k are in the reciprocal axes of the conventional cell."], "caution": "Some of these results are doubtful; see the notes after them.", "structure": {"cell": {"a": 7.91, "b": 8.031, "c": 8.268}, "sites": [["La", "8i", 0, 0, 0.2459], ["Ta", "8e", 0.25, 0.25, 0], ["O", "8h", 0, 0.3103, 0], ["N", "8f", 0.25, 0.25, 0.25], ["N", "8g", 0.1901, 0, 0]], "relaxed_in": "r²SCAN", "starting_structure": "a calculated one from the Materials Project"}, "values": {"electron_mass_mₑ": 0.39, "electron_masses_by_direction_mₑ": {"along c": 0.22, "along a": 0.47, "along b": 0.99}, "electron_density_of_states_mass_mₑ": 0.83, "effective_density_of_conduction_states_at_300_K_per_cm3": 1.9e+19, "conduction_bottom_at": "zone-boundary point k = (0, 1, 0)", "distance_to_the_next_conduction_band_eV": 0.16, "hole_mass_mₑ": 1.1, "hole_masses_by_direction_mₑ": {"along c": 0.75, "along b": 0.85, "along a": 7.7}, "hole_density_of_states_mass_mₑ": 2.0, "effective_density_of_valence_states_at_300_K_per_cm3": 7.3e+19, "valence_top_at": "Γ", "distance_to_the_next_valence_band_eV": 0.17}, "ground_state": {"method": "r²SCAN", "program": "dft", "energy_above_hull_meV_per_atom": 50, "magnetic_order": "none"}, "notes_on_the_results": {"notes": ["HSE06 puts the conduction bottom near k = (0.32, 0, 0), so the electrons' masses may differ from these.", "HSE06 puts the valence top at zone-boundary point k = (1, 0, 0), so the holes' masses may differ from these.", "The remaining notes are on the crystal's structure and ground state.", "The crystal's relaxation began in space group C2/m with 10 atoms in the primitive cell, and ended within 0.03 Å of the higher symmetry of space group Fmmm.", "The crystal lies 50 meV per atom above another structure of this formula, one from OQMD in space group P1.", "At its size, the gap in r²SCAN is typically 20 to 40% too narrow, by our tests, and can be under half the real one."]}, "run_times": {"this_property": ["r²SCAN single point with band energies, 2 runs (10 atoms, 4×4×4 k-mesh): 5 s (bands at 86 k-points) and 10 s (bands at 126 k-points) on 4 vCPUs (AMD EPYC).", "r²SCAN single point with band energies, 4 runs (10 atoms, 4×4×4 k-mesh): from 5 s (bands at 283 k-points) to 12 s (bands at 320 k-points) on 16 vCPUs (AMD EPYC), summing to 30 s.", "BoltzTraP2, band interpolation and Boltzmann transport (10 atoms, 6 bands, 720 irreducible k-points): 32 s on 4 vCPUs (Intel Xeon).", "Together these used 11 vCPU-minutes."]}}